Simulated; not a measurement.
{"formula": "Rb3La3ZrSe8", "space_group": "R-3m", "property": "orbital make-up of the electronic states", "method": {"name": "r²SCAN+rVV10, with Löwdin's projections of the states", "program": "our DFT code", "known_error": "In our tests on 61 crystals, our DFT code and VASP agreed within 0.05 eV on a centre and 1 point on a share nine times in ten, but another choice of orbitals often changes a share by 10 to 60% of itself, and typically moves a centre by 0.1 eV, or by 0.3 for an early metal's d and 0.7 for a metal's p."}, "notes": ["Our DFT code projects the states on free atoms' orbitals, made orthogonal by Löwdin's method, and our own script averages over energy, so counts and shares are approximate.", "A shell's centre is the mean energy of the middle 80% of its filled states, over all its element's atoms, and its marks are the means around their 10% and 90% points. Its count includes its share of the bonds, so a formally empty shell has one too.", "Energies are from the valence-band top, and states are counted down to −12 eV, or −17 for Rb 4p, La 5d, Zr 4d and Se 4p. A shell may have gaps between its marks, so its centre is a mean and needn't be a level. Weight in a distant band can pull a mark far out, and the centre too.", "The shares of the highest filled and the lowest empty state are means over any states that are degenerate with them. Those within 0.3 eV can differ, since a flatter band nearby can outweigh that state.", "The rest of the states lies in shells that aren't named, such as most elements' outer s, or in no orbital, as between the atoms. Most metals' empty p shells aren't projected on, so their neighbours' counts and shares take in part of that weight.", "The d shell of La is wide enough to take in part of the neighbours' states, so its weight in the filled states can be too high.", "The f shell of La is empty in the free atom, so its count is mixed in from other states, and its weight in the filled states depends much on the projection.", "These states are calculated without spin–orbit coupling, which would split Rb 4p and Se 4p.", "The remaining notes are on the crystal's structure and ground state.", "The gap in r²SCAN+rVV10 is typically 20 to 30% too narrow, by our tests."], "structure": {"cell": {"a": 8.611, "c": 24.04}, "sites": [["Rb", "9d", 0.5, 0, 0.5], ["La", "9e", 0.5, 0, 0], ["Zr", "3a", 0, 0, 0], ["Se", "6c", 0, 0, 0.2645], ["Se", "18h", 0.1524, 0.8476, 0.0638]], "relaxed_in": "r²SCAN+rVV10", "starting_structure": "a calculated one from the Alexandria database"}, "values": {"filled_shells": {"Rb 4p": {"electrons_per_atom": 6.0, "centre_eV": -10.19, "lower_mark_eV": -10.6, "upper_mark_eV": -10.0}, "La 5d": {"electrons_per_atom": 1.7, "centre_eV": null, "lower_mark_eV": null, "upper_mark_eV": -0.8}, "La 4f": {"electrons_per_atom": 0.2, "centre_eV": -0.73, "lower_mark_eV": -3.5, "upper_mark_eV": -0.2}, "Zr 4d": {"electrons_per_atom": 2.5, "centre_eV": null, "lower_mark_eV": null, "upper_mark_eV": -1.3}, "Se 4p": {"electrons_per_atom": 4.8, "centre_eV": -1.3, "lower_mark_eV": -2.4, "upper_mark_eV": -0.3}}, "shares_within_0.3_eV_of_the_valence_band_top_percent": {"Se 4p": 91, "La 4f": 4, "La 5d": 2, "the rest": 3}, "shares_within_0.3_eV_of_the_conduction_band_bottom_percent": {"Zr 4d": 46, "La 5d": 33, "Se 4p": 11, "La 4f": 2, "the rest": 7}, "shares_of_the_highest_filled_state_percent": {"Se 4p": 92, "La 4f": 6, "the rest": 2}, "shares_of_the_lowest_empty_state_percent": {"La 5d": 41, "Zr 4d": 41, "Se 4p": 10, "the rest": 9}}, "ground_state": {"method": "r²SCAN+rVV10", "program": "our DFT code", "energy_above_hull_meV_per_atom": 31, "magnetic_order": "none"}, "notes_on_the_results": {"notes": ["Part of La 5d lies far down, among the s bands, which pull its lower mark down to −10.7 eV, and can pull its centre too, which comes out at −2.46 eV, so neither is given as a value.", "Part of Zr 4d lies far down, among the s bands, which pull its lower mark down to −7.5 eV, and can pull its centre too, which comes out at −2.09 eV, so neither is given as a value.", "The highest energy at which Rb 4p holds most of the states is −9.86 eV, and the next band begins 6.85 eV above that."]}, "run_times": {"this_property": ["Our DFT code, r²SCAN+rVV10 single point with density of states (15 atoms, 4×4×4 k-mesh, 8×8×8 k-mesh for the density of states): 53 s on 16 vCPUs (Intel Xeon)."]}}